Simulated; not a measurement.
{"formula": "BaLaAgSe3", "space_group": "Cmcm", "property": "relaxed structure and formation energy", "method": {"name": "r²SCAN+rVV10", "program": "dft", "known_error": "On compounds with a large volume per atom in our tests, it missed measured formation enthalpies by 0.06 eV per atom and volumes by 1.7% on average. Its competing phases and elements may have used any of our builds. Put on one zero, their energies agreed within 0.13 meV per atom in nine of ten, but about one magnetic run in fifty ended in another state."}, "notes": ["A learned potential took the relaxation's first steps, and DFT finished it. No distortion of lower symmetry was looked for, except any that an order of spins or orbitals brings, so the crystal may be unstable against one.", "The hull is built from a list of measured and predicted phases of these elements, in the same method. Most of those were relaxed by a learned potential and then loosely by DFT, which in a few left the potential's cell as it was.", "In our tests the cohesive energies of 22 transition metals missed by 0.4 eV per atom on average, and a compound carries its elements' errors in proportion.", "A label such as Se1 counts that element's sites, in the structure's order.", "Our list of phases has no other structure of this formula, so none was compared.", "r²SCAN+rVV10 puts Cu's and Ag's filled d levels too high, so such a compound's gap is typically 0.6 to 1.1 eV too narrow, and can close."], "values": {"formation_energy_eV_per_atom": -1.866, "energy_above_hull_meV_per_atom": 0, "cohesive_energy_eV_per_atom": 4.82, "band_gap_eV": 1.86, "gap_is_direct": false, "least_direct_gap_eV": 2.13, "density_g_per_cm3": 6.01, "volume_Å3_per_atom": 28.61, "magnetic_order": "none", "dimensions_of_bonding": 3, "is_polar": false, "nearest_neighbours_Å": {"Ag–Se": 2.63, "La–Se": 3.0, "Ba–Se": 3.24}, "neighbours": {"Ag": "4 Se (2 at 2.63 and 2 at 2.68 Å) and 4 La at 3.55 Å [AgSe₄ tetrahedron]", "Ba": "8 Se (2 at 3.24, 4 at 3.40 and 2 at 3.77 Å)", "La": "6 Se (2 at 3.00 and 4 at 3.04 Å) and 4 Ag at 3.55 Å [LaSe₆ octahedron]", "Se1": "2 Ag at 2.68 Å (109° apart), 2 La at 3.00 Å and 2 Ba at 3.24 Å", "Se2": "1 Ag at 2.63 Å, 2 La at 3.04 Å and 3 Ba (2 at 3.40 and 1 at 3.77 Å)"}, "shortest_distances_of_other_pairs_Å": {"Ag–Ba": 3.83}, "lowest_mixture_of_other_formulas": [{"formula": "BaLa2Se4", "space_group": "I-42d", "share_of_atoms": 0.467, "formation_energy_eV_per_atom": -2.383, "structure_is_from": "the Materials Project"}, {"formula": "Ba2LaAg5Se6", "space_group": "C2/m", "share_of_atoms": 0.467, "formation_energy_eV_per_atom": -1.209, "structure_is_from": "OQMD"}, {"formula": "BaSe", "space_group": "Fm-3m", "share_of_atoms": 0.067, "formation_energy_eV_per_atom": -2.395, "structure_is_from": "the Materials Project"}], "energy_above_that_mixture_meV_per_atom": -30}, "structure": {"cell": {"a": 4.375, "b": 14.167, "c": 11.079}, "sites": [["Ag", "4c", 0, 0.4714, 0.25], ["Ba", "4c", 0, 0.7497, 0.25], ["La", "4a", 0, 0, 0], ["Se", "4c", 0, 0.0813, 0.25], ["Se", "8f", 0, 0.3591, 0.0605]], "relaxed_in": "r²SCAN+rVV10", "before_relaxation": {"source": "a calculated one from the Alexandria database", "space_group": "Cmcm", "cell": {"a": 4.411, "b": 14.391, "c": 11.2}, "sites": [["Ag", "4c", 0, 0.4729, 0.25], ["Ba", "4c", 0, 0.7508, 0.25], ["La", "4a", 0, 0, 0], ["Se", "4c", 0, 0.0819, 0.25], ["Se", "8f", 0, 0.3614, 0.0609]]}}, "notes_on_the_results": {"notes": ["Through its 4 Se, Ag shares edges with 3 Ba and 4 La, and corners with 2 Ag (Ag–Se–Ag 109°) and 4 Ba. Through its 8 Se, Ba shares faces with 2 Ba, edges with 3 Ag, 4 Ba and 6 La, and corners with 4 Ag and 4 La. Through its 6 Se, La shares edges with 4 Ag, 6 Ba and 2 La, and corners with 4 Ba and 2 La (La–Se–La 135°).", "The formation energy is relative to fcc Ag, bcc Ba, double hcp La and trigonal Se.", "The relaxed crystal is itself among the listed phases, one built by analogy with a form of BaYAgSe₃.", "No moments survive from a start with parallel spins.", "The band gap is indirect, from Γ to the zone-boundary point k = (0, 1, 0). The least direct gap lies at a point near k = (0, 0.83, 0). Here k is in the reciprocal axes of the conventional cell."]}, "run_times": {"relaxation_and_ground_state": ["The learned potential PET-MAD, first guess at the structure, which DFT may not use (12 atoms): 13 s on 4 vCPUs (AMD EPYC).", "r²SCAN+rVV10 single point, 2 runs (12 atoms): 17 s (108 k-points) and 20 s (24 k-points, spin-polarised) on 4 vCPUs (AMD EPYC).", "r²SCAN+rVV10 relaxation (12 atoms, 24 k-points, 5 steps): 24 s on 4 vCPUs (AMD EPYC).", "r²SCAN+rVV10 single point with band energies (12 atoms, 24 k-points, bands at 53 k-points): 11 s on 16 vCPUs (AMD EPYC).", "r²SCAN+rVV10 single point with band energies, 2 runs (12 atoms, 24 k-points, bands at 8 k-points): 10 to 11 s each on 4 vCPUs (AMD EPYC).", "Together these used 9.3 vCPU-minutes."]}}